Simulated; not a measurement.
{"formula": "Sr2CoReO6", "space_group": "R-3", "property": "optical response and colour of a metal", "method": {"name": "r²SCAN+U (U = 2.3 eV on Co)", "program": "dft", "known_error": "In our tests on 21 metals, its reflectance near 633 nm missed the measured one by 4 percentage points in the median, but by 19 to 28 in copper, TiN and AuAl₂, and in an earlier test by 38 in VN."}, "notes": ["The spectrum is that of independent particles, without local fields or spin–orbit coupling. The free electrons' damping isn't calculated, but taken as 0.1 eV. The transitions between bands are smeared by 0.1 eV, and their lifetimes, which would smooth peaks and dips, are left out.", "A reflectance is a flat surface's at normal incidence, and the colour is that of its mirror reflection in daylight. They and ε are means over polarisations. The film is free-standing and has that mean ε, and the sunlight is AM1.5G. The sphere is far smaller than the wavelength, and a value for a range is a mean over photon energy. The dip is the lowest clear local minimum from 390 to 750 nm, and its place is only rough.", "These are the figures of the magnetic order that is given, and can change much with that order. The plasma energy and colour can be far off if the moments are false.", "The remaining notes are on the crystal's structure and ground state.", "The magnetic orders were compared without spin–orbit coupling, which is strong on Re, and can change which is lowest.", "r²SCAN+U can choose the wrong magnetic order, or give one to a crystal that really has none.", "With a U, an order of the d orbitals can distort a crystal far more than it really does."], "caution": "Some of these results are doubtful; see the notes after them.", "values": {"unscreened_plasma_energy_of_free_electrons_eV": null, "polarisation_of_plasmon_and_onset": "none, as they are those of the mean ε", "lowest_plasmon_eV": null, "interband_onset_eV": null, "reflectance_percent": {"450 nm": 15, "550 nm": 21, "633 nm": 22, "650 nm": 21}, "permittivity_at_633_nm": {"ε1": 6.9, "ε2": 2.5}, "dip_in_reflectance": {"wavelength_nm": 500, "reflectance_percent": 14}, "interband_ε2": {"0.5 eV": 12, "0.75 eV": 3.4, "1 eV": 0.25, "1.25 eV": 0.0, "1.5 eV": 0.0, "2 eV": 2.8, "3 eV": 1.1, "5 eV": 3.5}, "colour_CIELAB": {"L*": 52, "a*": 5, "b*": 10, "C*": 11}, "sunlight_absorbed_by_an_opaque_piece_percent": 80, "daylight_through_a_10_nm_film_percent": 69, "width_of_hyperbolic_range_eV": 0.0, "absorption_of_a_small_sphere_in_water_um2_per_um3": {"400 to 700 nm": 6.7, "700 to 1350 nm": 0.53}, "mean_interband_ε2_from_800_to_2500_nm": 2.3}, "structure": {"cell": {"a": 5.625, "c": 13.525}, "sites": [["Sr", "6c", 0, 0, 0.2504], ["Co", "3a", 0, 0, 0], ["Re", "3b", 0, 0, 0.5], ["O", "18f", 0.0135, 0.4615, 0.2465]], "relaxed_in": "r²SCAN+U (U = 2.3 eV on Co)", "starting_structure": "a measured one from the Crystallography Open Database"}, "ground_state": {"method": "r²SCAN+U", "program": "dft", "energy_above_hull_meV_per_atom": 0, "magnetic_order": "ferrimagnetic"}, "notes_on_the_results": {"notes": ["In this method it is a semimetal, whose few free carriers depend on how the Fermi level is smeared. Their plasma energy comes out under 0.1 eV, which is too rough to count as a value, and the plasmon gets none either.", "Up to 8 eV, the mean ε₂ of the transitions between bands has local peaks of 4.5 at 2.2 eV and 6.5 at 4.0 eV. It is already over 1 at 0.3 eV, the lowest energy that is looked at, so no onset is given. But it falls under 1 higher up. Counting only energies below 5 eV, it stays there longest from 0.87 eV, and that stretch ends at 1.68 eV.", "Between 0.5 and 5 eV, a small sphere of it in water absorbs with its most prominent peak at 4.92 eV, where its cross-section for each volume is 54 μm² per μm³ and ε is 1.1 + 4.6i. The sphere's plasmon needs ε₁ near −3.5 and a small ε₂.", "From 0.3 eV, the lowest energy that is looked at, to 0.57 eV, ε₁ is negative for one polarisation and positive for another. But to count as hyperbolic it has to be larger in size than ε₂ in both, and no such range is 0.05 eV wide. Within that stretch it comes nearest at 0.48 eV, where ε is 2.2 + 12i across c and −5.4 + 12i along c.", "The remaining notes are on the crystal's structure and ground state.", "The crystal's relaxation began in space group I4/m with 10 atoms in the primitive cell, and didn't keep that symmetry.", "The lowest calculated mixture of competing phases rests on the fitted energy of Co, with which that metal's compounds are usually off by 0.1 eV for each of its atoms, and seldom by over 0.3. Alloys and other metal-rich compounds of Co are left out in r²SCAN+U, and one of them might lower the mixture.", "The crystal comes out as a metal with its U, which suits insulators: a U favours moments, and an order of charges or orbitals that would open a gap can be missed.", "Spin–orbit coupling takes the ground state's density of states at the Fermi level from 0.11 to 0.15 per eV per atom."]}, "run_times": {"this_property": ["r²SCAN+U single point with independent-particle optics (10 atoms, 810 k-points, 60 empty bands, spin-polarised): 17 min on 16 vCPUs (AMD EPYC)."]}}